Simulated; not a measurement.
{"formula": "Hg3ZrSe2Br6", "space_group": "P-3m1", "property": "electric field gradients and quadrupole couplings", "method": {"name": "r²SCAN+rVV10", "program": "dft", "known_error": "These runs use's own PAW data, which differ from the ground state's."}, "notes": ["The gradients are for atoms at rest. Vzz is the tensor's principal value of largest size. A coupling is the size of eQVzz/h, for the isotope's tabulated quadrupole moment Q (Stone, IAEA, INDC(NDS)-0833, 2021).", "Spin–orbit coupling is left out, which can move the gradients at and beside Hg. In our tests it moved some heavy elements' by next to nothing, and Bi's in Bi₂Se₃ by over half.", "We haven't compared a gradient at Hg with measurement, so the known error doesn't cover it.", "The remaining notes are on the crystal's structure and ground state.", "The gap of a halide in r²SCAN+rVV10 is typically 25 to 35% too narrow, by our tests."], "structure": {"cell": {"a": 7.736, "c": 7.337}, "sites": [["Hg", "3e", 0.5, 0, 0], ["Zr", "1b", 0, 0, 0.5], ["Se", "2d", "1/3", "2/3", 0.1644], ["Br", "6i", 0.1619, 0.8381, 0.7014]], "relaxed_in": "r²SCAN+rVV10", "starting_structure": "a calculated one from the Alexandria database"}, "values": {"sites": {"Hg": {"Vzz_1e21_V_per_m2": -52.3, "asymmetry": 0.15, "Vzz_axis": "towards a neighbouring Se", "isotope": "201Hg", "quadrupole_coupling_size_MHz": 490, "highest_NQR_line_MHz": 246}, "Zr": {"Vzz_1e21_V_per_m2": 0.63, "asymmetry": 0.0, "isotope": "91Zr", "quadrupole_coupling_size_MHz": 2.68, "highest_NQR_line_MHz": 0.804}, "Se": {"Vzz_1e21_V_per_m2": -13.5, "asymmetry": 0.0}, "Br": {"Vzz_1e21_V_per_m2": 15.0, "asymmetry": 0.38, "isotope": "79Br", "quadrupole_coupling_size_MHz": 112, "highest_NQR_line_MHz": 57.2}}}, "ground_state": {"method": "r²SCAN+rVV10", "program": "dft", "energy_above_hull_meV_per_atom": 13, "magnetic_order": "none"}, "notes_on_the_results": {"notes": ["Among the atoms of Hg, Vzz lies along 3 different directions.", "The remaining notes are on the crystal's structure and ground state.", "The crystal lies 13 meV per atom above another structure of this formula, a measured one (COD 1534930) in space group P2_1/c."]}, "run_times": {"this_property": ["r²SCAN+rVV10 single point with electric field gradients (12 atoms, 5×5×5 k-mesh): 25 s on 4 vCPUs (Intel Xeon)."]}}